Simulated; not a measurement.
{"material": "amorphous Zn₇₈Zr₁₃Ge₉ oxide", "family": "amorphous oxide semiconductors", "design": {"base": "Zn", "second": "Zr", "second_percent": 13, "third": "Ge", "third_percent": 9, "fourth": null, "fourth_percent": 0}, "nominal_atomic_percent": {"Ge": 4.05, "O": 54.95, "Zn": 35.14, "Zr": 5.86}, "method": "One cell of this glass, which learned potentials quenched from the melt and DFT then relaxed. One cell's values scatter about the glass's. Springs kept the hot anions from pairing. So fast a quench leaves more disorder than a real glass has, and the composition may really crystallise or unmix. VASP then calculated the cells in r²SCAN+rVV10 at one k-point, without spin. A cell counts as relaxed if no force is over 0.15 eV/Å. A learned potential proposes how the ions follow a strain or a field, and directions in which it slides are pinned. That can leave one cell's modulus a fifth too high. The moduli are Voigt's averages, an upper bound. Neighbours are counted within 1.32 times the cation's usual distance to its three nearest anions, and their means are over the cations. The mean bond length averages each kind of bond's median. The formation energy is from the elements' crystals and molecules, whose runs had their own cutoff and k-meshes, with no correction. The electrons' responses are plain r²SCAN's. ε∞ is from our DFT code, by perturbation theory on a 3×3×3 mesh, with the cells as VASP had relaxed them. The ions' part of κ is VASP's, with Born charges from a finite field at one k-point. The spectrum is VASP's, of independent electrons on a 3×3×3 mesh, with the empty bands raised by HSE06's shift. Tauc's line is fitted where α is 30,000 to 200,000 per cm, and no gap is given where it ends well below the cells' lowest transitions. The index is at 633 nm, from our DFT code's ε∞, with that spectrum's dispersion.", "check_against_measurements": {"summary": "Against measurements on dense films and bulk glasses of oxides and oxynitrides, this method's mean error, and its root-mean-square error in a change, were: density 1% low and 5% (45 cases); Young's modulus 18% low and 21% (29 cases); index 1% high and 3% (34 cases); dielectric constant κ 3% low and 37% (76 cases); Tauc gap 13% low and 23% (31 cases, and 1 with no value). Over amorphous materials of all sorts, they were 1% high and 2% for 50 bond lengths, and 1% high and 13% for 53 coordination numbers. No formation energy or thermal conductivity was compared. Those cases had ε∞ from VASP's finite field at one k-point, so the index and κ with our DFT code's ε∞ haven't been compared with measurements.", "properties": {"density": {"bar": "met", "least_change_taken_as_resolved": "12%"}, "Young's modulus": {"bar": "missed, with an error in a change of 21% (23% among films), against a bar of 11% and 64% for predicting no change", "least_change_taken_as_resolved": "26%"}, "refractive index": {"bar": "missed, with an error in a change of 4.1% among films, against a bar of 3.5% and 19% for predicting no change", "least_change_taken_as_resolved": "7%"}, "dielectric constant κ": {"bar": "missed, with an error in a change of 37% (45% among films), against a bar of 15% and 90% for predicting no change", "least_change_taken_as_resolved": "57%"}, "mean bond length": {"bar": "missed, with an error in a change of 2.7% among films, against a bar of 2% and 22% for predicting no change", "least_change_taken_as_resolved": "4%"}, "mean coordination number": {"bar": "missed, with an error in a change of 13% (15% among films), against a bar of 10% and 69% for predicting no change", "least_change_taken_as_resolved": "17%"}}}, "atoms_in_the_cell": {"Ge": 4, "O": 55, "Zn": 35, "Zr": 6}, "density_g_per_cm3": 5.544, "youngs_modulus_gpa": 103.531, "mean_coordination": 4.6, "mean_bond_length_angstrom": 2.005, "formation_energy_ev_per_atom": -1.965, "static_dielectric_constant": 14.352, "refractive_index": 2.066, "bulk_modulus_gpa": 106.511, "shear_modulus_gpa": 38.689, "electronic_dielectric_constant": 4.107, "hse06_gap_between_levels_at_gamma_ev": 3.242, "failures": [], "structure_from_the_learned_potential": {"cubic_cell_side_angstrom": 10.699, "positions_angstrom": {"Ge": [[7.964, 8.956, 10.428], [8.07, 2.985, 5.639], [3.105, 7.535, 6.682], [2.641, 0.224, 9.961]], "O": [[6.978, 10.314, 0.084], [1.885, 8.085, 3.184], [3.051, 5.852, 7.149], [2.069, 2.598, 5.528], [4.788, 8.269, 2.527], [9.996, 7.503, 4.127], [1.916, 6.523, 9.625], [10.45, 7.006, 1.12], [5.133, 2.491, 3.46], [6.263, 2.451, 0.334], [9.04, 9.818, 6.687], [0.6, 10.484, 4.954], [3.408, 3.207, 1.304], [0.797, 3.971, 0.453], [0.303, 1.751, 7.819], [3.01, 6.113, 1.368], [8.365, 1.699, 2.706], [9.341, 1.927, 10.496], [4.492, 3.034, 7.036], [0.415, 2.091, 2.8], [0.67, 5.018, 3.43], [6.895, 1.656, 5.454], [10.173, 6.949, 8.678], [4.041, 7.908, 5.262], [2.819, 0.562, 8.268], [6.096, 6.17, 7.347], [1.904, 3.904, 8.725], [5.785, 10.563, 2.597], [7.601, 5.406, 9.915], [1.367, 1.257, 10.616], [4.496, 4.831, 9.692], [3.693, 5.265, 4.179], [7.604, 8.095, 8.934], [10.018, 4.468, 8.522], [5.043, 7.965, 10.434], [9.535, 1.959, 5.403], [8.483, 9.709, 3.658], [8.677, 4.466, 1.743], [6.561, 8.987, 5.833], [2.826, 0.374, 2.755], [4.009, 0.291, 5.405], [1.366, 7.794, 6.591], [2.059, 9.312, 10.568], [9.667, 9.396, 10.004], [7.916, 7.966, 1.22], [8.776, 6.756, 6.465], [0.507, 4.882, 6.081], [7.832, 3.72, 7.194], [5.957, 0.232, 8.074], [4.198, 0.449, 0.072], [10.602, 10.11, 1.983], [5.861, 5.162, 1.822], [8.299, 4.344, 4.551], [3.927, 8.488, 7.95], [7.08, 7.032, 4.021]], "Zn": [[4.808, 2.21, 5.381], [2.083, 4.445, 4.741], [10.213, 0.302, 0.294], [4.797, 1.722, 1.601], [10.47, 3.846, 2.192], [2.252, 0.897, 4.609], [6.102, 4.38, 10.663], [4.31, 10.425, 7.243], [5.223, 9.621, 0.861], [6.706, 1.271, 3.48], [7.13, 10.678, 6.641], [4.692, 4.785, 7.707], [10.493, 0.362, 6.662], [3.546, 7.045, 3.505], [4.961, 6.737, 1.229], [0.284, 2.981, 6.252], [7.365, 5.257, 3.074], [1.852, 9.59, 1.98], [8.825, 6.019, 0.583], [4.433, 4.192, 2.814], [4.356, 9.94, 3.795], [2.732, 2.461, 7.505], [5.828, 7.102, 5.607], [2.006, 1.963, 1.774], [6.765, 8.725, 2.828], [9.936, 5.601, 4.733], [9.662, 8.368, 2.345], [8.069, 2.674, 1.062], [0.407, 7.833, 10.213], [1.232, 6.421, 2.252], [9.356, 8.496, 8.001], [0.882, 8.503, 4.805], [3.242, 7.863, 9.819], [5.748, 7.681, 8.588], [6.137, 1.104, 9.684]], "Zr": [[8.217, 5.533, 8.013], [8.352, 8.309, 5.207], [9.865, 0.698, 3.506], [0.09, 2.91, 9.518], [2.725, 4.694, 10.654], [0.972, 5.712, 7.902]]}}, "structure_relaxed_by_dft": {"cubic_cell_side_angstrom": 10.626, "positions_angstrom": {"Ge": [[7.889, 8.781, 10.428], [8.059, 2.943, 5.666], [3.193, 7.548, 6.39], [2.545, 0.238, 9.894]], "O": [[6.864, 10.114, 0.176], [1.821, 8.007, 3.019], [3.156, 5.907, 7.086], [2.164, 2.662, 5.474], [4.848, 8.106, 2.229], [9.788, 7.438, 4.123], [2.013, 6.365, 9.67], [10.386, 6.909, 1.009], [5.093, 2.572, 3.514], [6.19, 2.315, 0.452], [8.912, 9.819, 6.644], [0.588, 10.434, 4.96], [3.367, 3.106, 1.329], [0.747, 3.927, 0.502], [0.197, 1.884, 7.774], [3.096, 5.899, 1.495], [8.246, 1.659, 2.764], [9.222, 2.025, 10.402], [4.504, 2.922, 7.133], [0.36, 1.989, 2.844], [0.789, 4.986, 3.462], [6.831, 1.651, 5.528], [0.344, 7.761, 8.362], [4.138, 7.955, 4.966], [2.664, 0.596, 8.2], [6.119, 5.813, 6.989], [1.85, 3.878, 8.689], [5.631, 10.487, 2.675], [7.528, 5.202, 9.855], [1.262, 1.24, 10.567], [4.49, 4.737, 9.675], [3.929, 5.334, 4.276], [7.665, 7.837, 8.931], [9.989, 5.003, 8.71], [5.075, 7.935, 10.067], [9.499, 1.932, 5.334], [8.226, 9.618, 3.809], [8.681, 4.423, 1.806], [6.469, 8.746, 6.297], [2.815, 0.372, 2.727], [3.948, 0.361, 5.376], [1.479, 7.515, 6.092], [2.107, 9.221, 10.515], [9.519, 9.386, 10.031], [7.85, 7.789, 1.285], [8.882, 6.781, 6.642], [0.535, 4.855, 6.113], [8.091, 3.536, 7.306], [5.88, 10.615, 8.156], [4.128, 0.439, 0.038], [10.424, 9.982, 2.008], [5.869, 5.115, 1.774], [8.201, 4.382, 4.656], [3.778, 8.562, 7.717], [6.943, 6.93, 4.042]], "Zn": [[4.68, 2.302, 5.37], [2.201, 4.571, 4.826], [10.046, 0.389, 0.321], [4.66, 1.578, 1.745], [10.433, 3.77, 2.301], [2.198, 0.946, 4.542], [6.061, 4.181, 10.619], [4.182, 10.512, 7.196], [5.04, 9.478, 0.806], [6.586, 1.25, 3.559], [7.086, 0.025, 6.657], [4.645, 4.728, 7.732], [10.391, 0.391, 6.696], [3.539, 7.019, 3.215], [5.093, 6.626, 0.878], [0.336, 2.969, 6.128], [7.352, 5.207, 3.041], [1.789, 9.577, 1.925], [8.856, 5.828, 0.47], [4.372, 4.219, 2.71], [4.28, 9.787, 3.882], [2.666, 2.503, 7.517], [5.483, 6.282, 5.196], [1.894, 1.955, 1.741], [6.691, 8.674, 2.77], [9.95, 5.586, 4.752], [9.567, 8.182, 2.323], [7.993, 2.65, 1.137], [0.498, 7.976, 10.232], [1.227, 6.3, 2.12], [9.312, 8.491, 7.969], [0.78, 8.49, 4.617], [3.266, 7.77, 9.512], [5.866, 8.432, 8.194], [6.044, 0.992, 9.733]], "Zr": [[7.915, 5.476, 7.914], [8.086, 8.146, 5.295], [9.704, 0.594, 3.556], [10.557, 3.145, 9.386], [2.688, 4.585, 10.57], [1.027, 5.966, 7.802]]}}, "run_times": ["r²SCAN response to a field in our DFT code, 4 runs (100 to 102 atoms): 26 to 33 s each on one H100."]}